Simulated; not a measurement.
{"material": "amorphous SiO₂/largely crystalline HfO₂ with an oxide layer of 50% Hg and 50% Mo", "family": "dipole layers between amorphous silica and largely crystalline hafnia", "design": {"dopant": "Mo", "codopant": "Hg", "share": 50}, "added_cations_1e14_per_cm2": {"Hg": 3.63, "Mo": 3.63}, "method": "Learned potentials made this structure. NEP89 quenched the two films, and PET-MAD relaxed them, and then, with every mass set to 25 u, melted the middle of the stack at 5000 K, held it at 3200 K for 4.5 ps, cooled it to 1400 K in 9 ps and then to 100 K, and relaxed it. r²SCAN at 500 eV (PAW, Γ point, dipole correction) then relaxed it for up to 12 steps, towards 0.12 eV/Å. Atoms tagged 0 stayed where the potentials put them, and those tagged 2 moved as one body. The undoped stacks' and crystalline oxides' values were calculated beforehand in the DFT code, with the same PAW files. A threshold shift is the vacuum step of a blank, which is the same stack with a layer of HfO₂, less this stack's.", "check_against_measurements": "This method missed its check: for six elements, differences between mean shifts were 0.32 V off, where 0.25 was allowed and predicting no change gives 0.44. That supports a large change's direction, and not its size. The other quantities are unchecked. No measured shift was compared for Hg. No measured shift was compared for Mo.", "limits": "There is no silicon channel, gate metal or fixed charge, and the layer was put at the interface by hand. The potentials have no explicit long-range electrostatics. PET-MAD's energies favour large dipoles more than r²SCAN's do, so it probably exaggerates differences between layers. The slab's free faces can set its gap. The melt's height is fixed by an assumed volume for each oxide, which the added thickness mostly repeats.", "note": "This is one small glass. Its step scatters from glass to glass by 0.6 to 1.2 V, depending on the layer, so only the mean of many is a prediction. A state's shares are as the DFT code divides it among the atoms, and another division would give other shares.", "zero_of_the_shifts": "The blank only adds HfO₂ to HfO₂, which should shift nothing, yet its vacuum step lies 0.26 ± 0.05 V from that of the stack with no layer, for an unknown cause. So the zero of these shifts is unsure by about that much, and those from the blank were mostly more negative than the measured ones.", "threshold_shift_of_all_cells_V": {"mean": -0.669, "standard_error": 0.073, "cells": 98, "mean_from_the_stack_with_no_layer": -0.416}, "r2SCAN": {"vacuum_step_hafnia_less_silica_eV": -0.46, "slab_gap_eV": 0.214, "highest_filled_state_shares": {"Si": 0.0, "O": 0.84, "Hf": 0.04, "Hg": 0.1, "Mo": 0.02}, "lowest_empty_state_shares": {"Si": 0.0, "O": 0.5, "Hf": 0.01, "Hg": 0.44, "Mo": 0.05}, "threshold_shift_V": -1.632, "largest_force_left_eV_per_angstrom": 0.704, "dopants": {"Hg": {"effective_coordination_number": 2.04, "oxygen_bond_angstrom": 2.049, "share_of_its_oxygens_on_Si": 0.38, "share_of_its_oxygens_on_Hf": 0.25}, "Mo": {"effective_coordination_number": 4.45, "oxygen_bond_angstrom": 1.823, "share_of_its_oxygens_on_Si": 0.0, "share_of_its_oxygens_on_Hf": 0.8}}, "Si_O_Si_bridges": 46, "oxygens_on_one_Si": 4, "O_O_bonds": 0}, "structure_from_the_learned_potentials": {"cell_angstrom": [10.5, 10.5, 30.0], "elements": "Si O Si Si Si O O O O Si O O Si O O O O O Si O O Si O O Si Si O Si O Si O O O O Si O O Si O Si O O O Si Si O Si Si Si O Si O O O Si O O O O O O O O Si O O O O O Si O O O Hf Hf Hf Hf Hf Hf O Hf O Hf O O O O O Hf Hf O O O O Hf O O O Hf O O O O O Hf O O O O Hf Hf Hf Hf O O O O O O O O Hf O Hf O O O Hf O O O O Hf O O O O Hf O Hf O O Hf O O Hg Mo O O O O O O Mo Hg O O O O O O Mo O Mo O Hg Hg O", "tags": "111101100011101111100011001001100010010001111001001111000110010000110111121221211111212122211222211112121211212212112211112112211122112222221222111111111111111111111111", "positions_angstrom": [[9.314, 8.696, 11.909], [8.536, 10.115, 11.908], [5.595, 9.284, 10.646], [2.254, 7.216, 9.486], [8.864, 7.868, 6.376], [9.937, 1.982, 11.849], [1.534, 5.918, 10.187], [5.533, 2.681, 6.713], [7.373, 4.471, 6.073], [2.384, 2.802, 8.929], [2.856, 9.291, 12.954], [9.246, 3.94, 10.303], [4.783, 4.619, 11.744], [10.433, 10.126, 8.604], [9.182, 8.085, 10.377], [8.67, 1.19, 9.796], [6.884, 3.208, 18.288], [3.39, 1.735, 9.726], [7.976, 7.546, 9.441], [9.747, 3.645, 5.424], [7.304, 3.575, 8.517], [9.928, 2.061, 5.804], [5.516, 5.478, 12.873], [0.339, 9.055, 12.302], [4.35, 5.27, 8.833], [6.373, 3.944, 7.224], [2.216, 8.288, 10.668], [0.784, 9.171, 7.592], [3.167, 4.187, 8.714], [1.75, 5.482, 11.758], [0.634, 4.346, 12.081], [6.188, 0.344, 5.694], [8.029, 0.079, 7.54], [1.421, 7.861, 8.277], [0.012, 3.265, 11.04], [2.064, 2.247, 7.465], [4.922, 0.519, 8.047], [5.803, 1.97, 12.812], [10.311, 8.581, 6.455], [8.949, 4.845, 6.206], [3.718, 6.763, 8.912], [1.643, 6.801, 12.715], [5.381, 8.791, 12.175], [8.483, 4.567, 9.062], [4.496, 0.577, 9.565], [1.906, 10.106, 6.909], [2.13, 1.106, 6.332], [8.567, 1.157, 11.434], [5.07, 1.144, 6.547], [5.334, 5.141, 7.564], [4.426, 9.656, 13.229], [4.142, 9.51, 9.906], [5.922, 0.41, 10.42], [7.839, 5.946, 9.614], [7.746, 10.481, 5.934], [3.649, 1.097, 5.748], [9.071, 6.394, 5.701], [5.158, 5.04, 10.212], [5.078, 3.044, 11.853], [9.815, 1.931, 7.433], [0.899, 1.515, 5.334], [4.769, 0.695, 12.817], [9.45, 4.824, 7.763], [9.256, 0.728, 8.372], [8.181, 7.773, 7.861], [7.981, 8.925, 5.494], [3.183, 4.801, 11.939], [7.32, 1.821, 12.208], [8.751, 1.072, 5.217], [1.784, 8.363, 12.207], [6.608, 8.264, 9.931], [1.093, 2.9, 9.881], [1.815, 1.09, 21.162], [7.1, 9.168, 24.354], [3.481, 10.081, 20.7], [8.85, 6.584, 23.255], [5.348, 1.332, 23.252], [3.644, 5.007, 20.636], [5.348, 6.582, 23.256], [5.366, 6.816, 18.063], [7.068, 5.271, 20.702], [10.485, 8.698, 19.136], [6.231, 2.742, 16.253], [5.53, 3.843, 20.658], [1.847, 10.463, 24.724], [8.819, 1.16, 21.008], [0.103, 5.175, 22.776], [2.046, 6.403, 21.127], [0.1, 9.171, 24.355], [1.848, 6.582, 23.26], [0.096, 10.425, 22.771], [1.907, 3.863, 20.837], [7.498, 1.219, 16.34], [3.597, 10.42, 22.768], [0.099, 3.919, 24.357], [7.1, 2.445, 22.965], [1.847, 2.769, 24.78], [5.3, 6.33, 21.104], [1.588, 7.486, 19.421], [3.02, 5.885, 18.748], [8.858, 6.172, 21.216], [8.85, 8.02, 24.782], [8.982, 6.549, 16.394], [5.348, 10.461, 24.725], [7.23, 10.061, 20.737], [0.1, 7.701, 22.965], [1.404, 0.148, 16.232], [1.892, 3.275, 17.395], [8.847, 10.461, 24.729], [5.314, 2.206, 19.402], [8.85, 1.333, 23.254], [3.599, 9.168, 24.353], [1.977, 2.298, 19.458], [1.849, 8.022, 24.783], [5.402, 1.105, 21.171], [9.399, 9.358, 16.524], [7.101, 10.418, 22.769], [3.598, 7.695, 22.967], [5.357, 9.109, 20.573], [5.654, 9.475, 17.265], [8.883, 9.122, 21.12], [8.623, 2.296, 19.174], [0.098, 2.453, 22.962], [7.751, 10.137, 17.437], [2.328, 5.682, 16.02], [7.1, 7.695, 22.966], [8.846, 5.211, 24.726], [10.498, 10.162, 20.588], [7.543, 5.847, 18.755], [3.518, 8.603, 19.073], [5.349, 2.769, 24.779], [3.595, 5.168, 22.773], [10.43, 4.734, 20.634], [0.044, 2.872, 19.515], [7.096, 5.169, 22.771], [3.598, 2.446, 22.965], [5.347, 5.21, 24.729], [3.598, 3.917, 24.356], [8.85, 2.77, 24.782], [1.846, 1.334, 23.251], [6.967, 0.843, 19.108], [5.349, 8.02, 24.78], [7.099, 3.917, 24.354], [1.849, 5.212, 24.736], [8.77, 7.65, 12.999], [3.977, 0.322, 16.034], [0.469, 9.79, 17.426], [0.304, 5.898, 19.12], [3.64, 0.98, 19.317], [9.247, 3.825, 17.488], [3.687, 3.536, 19.088], [4.726, 9.343, 14.751], [1.482, 8.245, 17.298], [5.353, 8.393, 18.662], [2.099, 2.067, 14.26], [1.745, 9.016, 20.884], [5.866, 2.476, 14.329], [7.01, 4.7, 15.994], [1.189, 0.394, 18.811], [4.516, 4.231, 16.556], [4.834, 1.796, 17.268], [3.026, 4.633, 17.33], [8.495, 3.806, 20.516], [8.169, 5.178, 17.245], [9.339, 0.438, 18.454], [0.454, 6.365, 16.167], [7.136, 6.564, 12.895], [7.232, 8.727, 19.017]]}, "structure_after_r2SCAN": {"cell_angstrom": [10.5, 10.5, 30.0], "elements": "Si O Si Si Si O O O O Si O O Si O O O O O Si O O Si O O Si Si O Si O Si O O O O Si O O Si O Si O O O Si Si O Si Si Si O Si O O O Si O O O O O O O O Si O O O O O Si O O O Hf Hf Hf Hf Hf Hf O Hf O Hf O O O O O Hf Hf O O O O Hf O O O Hf O O O O O Hf O O O O Hf Hf Hf Hf O O O O O O O O Hf O Hf O O O Hf O O O O Hf O O O O Hf O Hf O O Hf O O Hg Mo O O O O O O Mo Hg O O O O O O Mo O Mo O Hg Hg O", "tags": "111101100011101111100011001001100010010001111001001111000110010000110111121221211111212122211222211112121211212212112211112112211122112222221222111111111111111111111111", "positions_angstrom": [[9.386, 8.659, 11.916], [8.661, 10.104, 11.904], [5.616, 9.32, 10.666], [2.265, 7.231, 9.491], [8.864, 7.868, 6.376], [9.998, 1.99, 11.834], [1.558, 5.937, 10.212], [5.533, 2.681, 6.713], [7.373, 4.471, 6.073], [2.384, 2.802, 8.929], [2.968, 9.25, 13.032], [9.242, 3.953, 10.303], [4.782, 4.622, 11.768], [10.433, 10.126, 8.604], [9.234, 8.046, 10.388], [8.691, 1.191, 9.79], [8.476, 3.117, 17.906], [3.372, 1.724, 9.736], [8.001, 7.555, 9.448], [9.747, 3.645, 5.424], [7.304, 3.575, 8.517], [9.928, 2.061, 5.804], [5.411, 5.663, 12.811], [0.416, 8.972, 12.341], [4.35, 5.27, 8.833], [6.373, 3.944, 7.224], [2.279, 8.283, 10.699], [0.784, 9.171, 7.592], [3.167, 4.187, 8.714], [1.789, 5.461, 11.76], [0.627, 4.374, 12.08], [6.188, 0.344, 5.694], [8.029, 0.079, 7.54], [1.421, 7.861, 8.277], [0.018, 3.294, 11.026], [2.064, 2.247, 7.465], [4.922, 0.519, 8.047], [5.975, 1.972, 12.889], [10.311, 8.581, 6.455], [8.949, 4.845, 6.206], [3.718, 6.763, 8.912], [1.801, 6.764, 12.753], [5.442, 8.876, 12.214], [8.476, 4.578, 9.058], [4.479, 0.567, 9.557], [1.906, 10.106, 6.909], [2.13, 1.106, 6.332], [8.66, 1.134, 11.416], [5.07, 1.144, 6.547], [5.334, 5.141, 7.564], [4.524, 9.676, 13.34], [4.173, 9.484, 9.889], [5.865, 0.46, 10.469], [7.82, 5.956, 9.612], [7.746, 10.481, 5.934], [3.649, 1.097, 5.748], [9.071, 6.394, 5.701], [5.14, 4.977, 10.219], [5.183, 3.097, 12.062], [9.815, 1.931, 7.433], [0.899, 1.515, 5.334], [4.872, 0.751, 13.058], [9.45, 4.824, 7.763], [9.256, 0.728, 8.372], [8.181, 7.773, 7.861], [7.981, 8.925, 5.494], [3.166, 4.662, 11.941], [7.388, 1.789, 12.116], [8.751, 1.072, 5.217], [1.887, 8.339, 12.252], [6.663, 8.32, 9.97], [1.091, 2.925, 9.87], [3.386, 1.095, 20.953], [8.727, 9.197, 24.15], [5.083, 10.073, 20.522], [10.477, 6.612, 23.051], [6.974, 1.361, 23.049], [5.262, 5.042, 20.468], [6.974, 6.61, 23.052], [6.983, 6.731, 18.036], [8.705, 5.338, 20.465], [11.951, 8.737, 18.985], [7.658, 2.599, 15.945], [7.152, 3.896, 20.346], [3.473, 10.492, 24.52], [10.448, 1.145, 20.711], [1.73, 5.204, 22.572], [3.687, 6.451, 20.912], [1.726, 9.199, 24.151], [3.474, 6.611, 23.056], [1.722, 10.453, 22.567], [3.505, 3.89, 20.656], [8.792, 0.998, 15.805], [5.223, 10.448, 22.565], [1.726, 3.947, 24.153], [8.726, 2.474, 22.761], [3.473, 2.797, 24.576], [6.918, 6.358, 20.897], [3.151, 7.512, 19.242], [4.632, 5.954, 18.57], [10.481, 6.195, 20.975], [10.476, 8.048, 24.578], [10.537, 6.273, 16.043], [6.974, 10.489, 24.522], [8.801, 10.107, 20.522], [1.726, 7.73, 22.761], [2.411, 0.303, 15.818], [3.531, 3.308, 17.142], [10.473, 10.49, 24.526], [6.915, 2.216, 19.188], [10.476, 1.362, 23.051], [5.226, 9.197, 24.149], [3.548, 2.32, 19.319], [3.475, 8.051, 24.58], [7.086, 1.138, 20.941], [10.824, 9.108, 16.452], [8.727, 10.447, 22.565], [5.224, 7.723, 22.764], [6.943, 9.126, 20.383], [7.197, 9.304, 16.992], [10.51, 9.108, 20.931], [10.232, 2.313, 18.93], [1.725, 2.481, 22.758], [9.19, 10.123, 17.16], [3.964, 5.735, 15.891], [8.726, 7.724, 22.762], [10.472, 5.239, 24.523], [12.12, 10.186, 20.448], [9.174, 5.658, 18.409], [5.113, 8.609, 18.865], [6.975, 2.797, 24.575], [5.221, 5.196, 22.569], [12.001, 4.752, 20.441], [1.64, 2.915, 19.291], [8.723, 5.198, 22.567], [5.224, 2.474, 22.762], [6.973, 5.238, 24.525], [5.224, 3.946, 24.153], [10.477, 2.798, 24.578], [3.472, 1.363, 23.047], [8.54, 0.833, 18.848], [6.976, 8.048, 24.576], [8.725, 3.945, 24.151], [3.475, 5.24, 24.532], [8.775, 7.666, 13.019], [5.379, 0.287, 16.059], [1.863, 9.801, 17.222], [1.931, 5.912, 18.926], [5.214, 1.004, 19.184], [10.878, 3.644, 17.168], [5.238, 3.562, 18.878], [4.862, 9.275, 14.84], [2.981, 8.374, 17.143], [6.943, 8.346, 18.506], [2.495, 2.362, 15.331], [3.343, 9.033, 20.675], [6.393, 2.43, 14.36], [8.636, 4.402, 15.534], [2.683, 0.419, 18.547], [6.225, 4.365, 16.491], [6.328, 1.731, 17.129], [4.716, 4.727, 17.192], [10.062, 3.821, 20.266], [9.698, 4.915, 16.891], [10.85, 0.58, 17.931], [2.028, 6.275, 16.004], [7.107, 6.64, 12.843], [8.812, 8.756, 18.831]]}, "run_times": ["melt and quench of 2 cells with the learned potential PET-MAD, 64 runs (168 atoms): 3,523 to 6,731 s each on 4 vCPUs (AMD EPYC, Intel Xeon).", "r²SCAN relaxation, 121 runs (168 atoms): 166 to 1,417 s each on 16 vCPUs (AMD EPYC, Intel Xeon).", "HSE06 single point, 3 runs (168 atoms): 482 to 1,076 s each on 16 vCPUs (AMD EPYC, Intel Xeon)."]}